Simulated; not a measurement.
{"formula": "CsCuF4", "space_group": "I4/mcm", "property": "relaxed structure and formation energy", "method": {"name": "r²SCAN", "program": "dft", "known_error": "On oxides and halides in our tests, it missed measured formation enthalpies by 0.07 eV per atom and volumes by 1% on average. Its competing phases and elements may have used one too. Put on one zero, their energies agreed within 0.13 meV per atom in nine of ten, but about one magnetic run in fifty ended in another state."}, "notes": ["A learned potential took the relaxation's first steps, and DFT finished it. No distortion of lower symmetry was looked for, except any that an order of spins or orbitals brings, so the crystal may be unstable against one.", "The hull is built from a list of measured and predicted phases of these elements, in the same method. Most of those were relaxed by a learned potential and then loosely by DFT, which in a few left the potential's cell as it was.", "In our tests the cohesive energies of 22 transition metals missed by 0.4 eV per atom on average, and a compound carries its elements' errors in proportion.", "The formation energy is relative to bcc Cs, fcc Cu and F₂ molecules.", "A real form can lie above another if it is made at high pressure or temperature. DFT can also misrank two forms, as r²SCAN puts rutile above anatase, and hcp Co above bcc.", "In our tests on oxides and fluorides of Cu or Ag that is beyond divalent, the gap in r²SCAN was typically 45 to 65% narrower than HSE06's, which may itself be too wide."], "values": {"formation_energy_eV_per_atom": -2.14, "energy_above_hull_meV_per_atom": 62, "cohesive_energy_eV_per_atom": 3.49, "band_gap_eV": 2.07, "gap_is_direct": false, "least_direct_gap_eV": 2.1, "density_g_per_cm3": 3.84, "volume_Å3_per_atom": 19.66, "magnetic_order": "none", "dimensions_of_bonding": 3, "is_polar": false, "nearest_neighbours_Å": {"Cu–F": 1.75, "Cs–F": 3.01}, "neighbours": {"Cs": "8 F at 3.01 Å [CsF₈ square antiprism]", "Cu": "4 F at 1.75 Å [CuF₄ square]", "F": "1 Cu at 1.75 Å and 2 Cs at 3.01 Å"}, "lowest_mixture_of_other_formulas": [{"formula": "Cs2CuF5", "space_group": "P4/mmm", "share_of_atoms": 0.667, "formation_energy_eV_per_atom": -2.442, "structure_is_from": "Alexandria"}, {"formula": "CuF3", "space_group": "R-3c", "share_of_atoms": 0.333, "formation_energy_eV_per_atom": -1.662, "structure_is_from": "our own calculations"}], "energy_above_that_mixture_meV_per_atom": 42}, "structure": {"cell": {"a": 6.203, "c": 12.261}, "sites": [["Cs", "4a", 0, 0, 0.25], ["Cu", "4d", 0, 0.5, 0], ["F", "16l", 0.1415, 0.6415, 0.1005]], "relaxed_in": "r²SCAN", "before_relaxation": {"source": "a calculated one from the Materials Project", "space_group": "I4/mcm", "cell": {"a": 6.155, "c": 12.265}, "sites": [["Cs", "4a", 0, 0, 0.25], ["Cu", "4d", 0, 0.5, 0], ["F", "16l", 0.1431, 0.6431, 0.1005]]}}, "notes_on_the_results": {"notes": ["The crystal lies 62 meV per atom above another structure of this formula, one from our own calculations in space group P4/mmm. That structure has a formation energy of −2.202 eV per atom and 15.8 Å³ per atom, and is listed with 6 atoms in its primitive cell. On its own mesh of k-points, that structure's gap is 1.2 eV in r²SCAN (a full calculation may find another magnetic order, and a gap that differs by about 1 eV).", "The relaxed crystal is itself among the listed phases, one from the Materials Project, and the Materials Project or the COD lists a sample in its space group.", "No moments survive from a start with parallel spins.", "The band gap is indirect, from Γ to the zone-boundary point k = (0.5, 0.5, 0). The least direct gap lies at the zone-boundary point k = (0.5, 0.5, 0). Here k is in the reciprocal axes of the conventional cell."]}, "run_times": {"relaxation_and_ground_state": ["r²SCAN single point, 2 runs (12 atoms): 9 s (36 k-points, spin-polarised) and 13 s (200 k-points) on 4 vCPUs (AMD EPYC).", "r²SCAN relaxation (12 atoms, 36 k-points, 6 steps): 12 s on 4 vCPUs (AMD EPYC).", "r²SCAN single point with band energies, 3 runs (12 atoms, 36 k-points): from 6 s (bands at 10 k-points) to 11 s (bands at 50 k-points) on 4 vCPUs (AMD EPYC), summing to 26 s.", "Together these used 4.0 vCPU-minutes."]}}